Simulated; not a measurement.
{"formula": "Rb2KPuO5", "space_group": "Immm", "property": "electric field gradients and quadrupole couplings", "method": {"name": "r²SCAN+U (U = 1 eV on Pu)", "program": "dft", "known_error": "In our tests on 74 crystals, none a known magnet or with a U, 83 quadrupole couplings lay typically 10% from the measured ones, but small ones can be far off, and in four salts with nearly degenerate d orbitals Fe's Mössbauer splittings were mostly 1.6 to 3 times too large."}, "notes": ["The gradients are for atoms at rest. Vzz is the tensor's principal value of largest size. A coupling is the size of eQVzz/h, for the isotope's tabulated quadrupole moment Q (Stone, IAEA, INDC(NDS)-0833, 2021). A site's number counts its element's sites in the structure's order.", "Spin–orbit coupling is left out, which can move the gradients at and beside Pu. In our tests it moved some heavy elements' by next to nothing, and Bi's in Bi₂Se₃ by over half.", "The gradients are those of the magnetic state, whose order, uneven filling of the orbitals or slight distortion can give a site a gradient or an asymmetry that the structure's symmetry forbids. Where it makes a site's atoms differ, the largest is given. An NQR line leaves out the hyperfine field of that order, which would split it.", "The remaining notes are on the crystal's structure and ground state.", "With spin–orbit coupling a gap in r²SCAN+U is usually too narrow, so it needn't be nearer the real one than the gap without.", "r²SCAN+U can choose the wrong magnetic order, or give one to a crystal that really has none."], "caution": "The crystal's structure or ground state is in some doubt; see the notes after the results.", "structure": {"cell": {"a": 4.308, "b": 6.183, "c": 12.96}, "sites": [["Rb", "4i", 0, 0, 0.2767], ["K", "2b", 0, 0.5, 0.5], ["Pu", "2d", 0.5, 0, 0.5], ["O", "2c", 0.5, 0.5, 0], ["O", "8l", 0, 0.2805, 0.1061]], "relaxed_in": "r²SCAN+U (U = 1 eV on Pu)", "starting_structure": "a calculated one from the Alexandria database"}, "values": {"sites": {"Rb": {"Vzz_1e21_V_per_m2": -8.22, "asymmetry": 0.01, "isotope": "87Rb", "quadrupole_coupling_size_MHz": 26.5, "highest_NQR_line_MHz": 13.3}, "K": {"Vzz_1e21_V_per_m2": 3.0, "asymmetry": 0.06, "Vzz_axis": "along c", "isotope": "39K", "quadrupole_coupling_size_MHz": 4.38, "highest_NQR_line_MHz": 2.19}, "Pu": {"Vzz_1e21_V_per_m2": null}, "O1": {"Vzz_1e21_V_per_m2": 5.55, "asymmetry": 0.21, "isotope": "17O", "quadrupole_coupling_size_MHz": 3.43, "highest_NQR_line_MHz": 1.02}, "O2": {"Vzz_1e21_V_per_m2": 5.54, "asymmetry": 0.48, "isotope": "17O", "quadrupole_coupling_size_MHz": 3.43, "highest_NQR_line_MHz": 0.988}}}, "ground_state": {"method": "r²SCAN+U", "program": "dft", "energy_above_hull_meV_per_atom": 6, "magnetic_order": "antiferromagnetic"}, "notes_on_the_results": {"notes": ["In 10²¹ V/m², Vzz comes out as −51.3 (asymmetry 0.11) at Pu. That isn't given as a value, since the f shell may be partly filled, and this calculation can't be relied on for which of its orbitals are filled.", "The remaining notes are on the crystal's structure and ground state.", "The ground state's moments on plutonium are the spins alone, without the orbital moments that spin–orbit coupling brings. The real moments on plutonium, and their order, may be quite different, or they may vanish.", "The electrons with a U may settle in several states, and this is the lowest that a search found in this cell."]}, "run_times": {"this_property": ["r²SCAN+U single point with electric field gradients (18 atoms, 144 k-points, spin-polarised): 22 s on 16 vCPUs (AMD EPYC)."]}}